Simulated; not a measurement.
{"material": "amorphous SiO₂/largely crystalline HfO₂ with an oxide layer of 75% Mg and 25% Ga", "family": "dipole layers between amorphous silica and largely crystalline hafnia", "design": {"dopant": "Ga", "codopant": "Mg", "share": 75}, "added_cations_1e14_per_cm2": {"Ga": 1.81, "Mg": 5.44}, "method": "Learned potentials made this structure. NEP89 quenched the two films, and PET-MAD relaxed them, and then, with every mass set to 25 u, melted the middle of the stack at 5000 K, held it at 3200 K for 4.5 ps, cooled it to 1400 K in 9 ps and then to 100 K, and relaxed it. r²SCAN at 500 eV (PAW, Γ point, dipole correction) then relaxed it for up to 12 steps, towards 0.12 eV/Å. Atoms tagged 0 stayed where the potentials put them, and those tagged 2 moved as one body. The undoped stacks' and crystalline oxides' values were calculated beforehand in the DFT code, with the same PAW files. A threshold shift is the vacuum step of a blank, which is the same stack with a layer of HfO₂, less this stack's.", "check_against_measurements": "This method missed its check: for six elements, differences between mean shifts were 0.32 V off, where 0.25 was allowed and predicting no change gives 0.44. That supports a large change's direction, and not its size. The other quantities are unchecked. No measured shift was compared for Ga.", "limits": "There is no silicon channel, gate metal or fixed charge, and the layer was put at the interface by hand. The potentials have no explicit long-range electrostatics. PET-MAD's energies favour large dipoles more than r²SCAN's do, so it probably exaggerates differences between layers. The slab's free faces can set its gap. The melt's height is fixed by an assumed volume for each oxide, which the added thickness mostly repeats.", "note": "This is one small glass. Its step scatters from glass to glass by 0.6 to 1.2 V, depending on the layer, so only the mean of many is a prediction. A state's shares are as the DFT code divides it among the atoms, and another division would give other shares.", "zero_of_the_shifts": "The blank only adds HfO₂ to HfO₂, which should shift nothing, yet its vacuum step lies 0.26 ± 0.05 V from that of the stack with no layer, for an unknown cause. So the zero of these shifts is unsure by about that much, and those from the blank were mostly more negative than the measured ones. This layer's mean shift is negative from the blank and positive from the stack with no layer, so the calculation doesn't show which way it moves a threshold.", "threshold_shift_of_all_cells_V": {"mean": -0.257, "standard_error": 0.077, "cells": 128, "mean_from_the_stack_with_no_layer": 0.007}, "r2SCAN": {"vacuum_step_hafnia_less_silica_eV": 0.057, "slab_gap_eV": 3.377, "highest_filled_state_shares": {"O": 0.96, "Si": 0.0, "Hf": 0.04, "Mg": 0.0, "Ga": 0.0}, "lowest_empty_state_shares": {"O": 0.61, "Si": 0.19, "Hf": 0.02, "Mg": 0.09, "Ga": 0.07}, "threshold_shift_V": -1.427, "largest_force_left_eV_per_angstrom": 0.093, "dopants": {"Ga": {"effective_coordination_number": 3.75, "oxygen_bond_angstrom": 1.872, "share_of_its_oxygens_on_Si": 0.5, "share_of_its_oxygens_on_Hf": 0.5}, "Mg": {"effective_coordination_number": 4.55, "oxygen_bond_angstrom": 2.042, "share_of_its_oxygens_on_Si": 0.68, "share_of_its_oxygens_on_Hf": 0.56}}, "Si_O_Si_bridges": 40, "oxygens_on_one_Si": 16, "O_O_bonds": 0}, "structure_from_the_learned_potentials": {"cell_angstrom": [10.5, 10.5, 28.0], "elements": "O O Si O O O O Si Si O O Si O O O Si O O Si Si Si O O Si O O O Si O O Si Si O O O O O Si Si O O O Si Si O O Si O O Si O O O O O O O O O Si O Si Si O O O O Si Si O O Si Hf O O O Hf Hf O O O Hf O Hf O Hf Hf O O Hf Hf O O O O Hf O O O O Hf Hf O Hf Hf O O O O O O O O O Hf Hf Hf Hf O O O O O Hf O O Hf O O O O Hf O O O Hf Hf O O O Hf O O O Mg Ga O Mg O O O O O O Mg Mg Mg O O Mg Ga", "tags": "10001011101011000110110111110011001110110101000100010101111001010000100011221212111121222222212221121212211211221112122212211111111212221122122111111111111111111", "positions_angstrom": [[6.134, 1.793, 10.228], [0.514, 7.755, 7.921], [7.578, 5.099, 5.96], [5.448, 2.96, 7.314], [0.145, 9.756, 10.27], [6.96, 9.418, 5.743], [8.151, 9.657, 13.422], [6.565, 4.486, 15.078], [3.321, 0.149, 9.384], [1.35, 4.02, 5.375], [1.236, 9.677, 12.588], [0.034, 3.964, 6.36], [0.276, 2.118, 10.448], [3.936, 9.335, 12.452], [3.249, 5.728, 5.606], [6.077, 6.374, 8.214], [7.47, 6.648, 5.386], [8.512, 4.182, 9.998], [9.95, 0.746, 10.121], [3.808, 7.034, 6.37], [4.272, 4.188, 11.28], [5.329, 3.771, 14.401], [5.039, 7.69, 5.541], [8.981, 3.182, 13.997], [9.631, 6.426, 9.48], [4.77, 9.88, 9.638], [3.871, 3.018, 12.271], [6.579, 5.958, 12.474], [6.71, 7.757, 7.647], [0.316, 5.029, 7.551], [6.186, 0.344, 9.654], [2.694, 10.409, 12.37], [4.504, 6.445, 7.744], [2.979, 3.756, 7.447], [10.025, 4.425, 14.286], [2.692, 0.426, 10.831], [8.06, 6.112, 11.747], [4.164, 3.02, 8.271], [8.274, 5.772, 10.118], [8.769, 0.812, 11.248], [4.05, 3.232, 5.123], [1.829, 5.772, 9.398], [5.555, 2.891, 5.708], [0.549, 8.703, 11.457], [9.461, 0.794, 8.554], [3.743, 1.508, 8.679], [9.966, 0.881, 7.024], [6.843, 9.829, 10.888], [0.534, 10.145, 6.712], [2.902, 4.169, 5.855], [2.411, 9.718, 8.451], [6.711, 6.302, 9.715], [6.595, 4.036, 5.195], [3.053, 7.483, 17.007], [0.008, 2.388, 6.748], [6.713, 1.166, 12.959], [5.583, 7.228, 12.437], [1.701, 7.57, 11.137], [9.884, 7.948, 12.197], [0.559, 6.25, 8.562], [9.084, 4.483, 5.794], [7.669, 0.073, 12.222], [1.488, 8.949, 7.365], [4.347, 3.88, 9.674], [8.576, 0.774, 6.214], [6.12, 1.372, 5.532], [6.996, 5.216, 7.495], [7.029, 0.372, 6.468], [1.825, 5.946, 11.009], [2.605, 8.134, 6.48], [6.599, 0.377, 8.093], [6.583, 7.89, 6.022], [3.427, 5.354, 16.662], [2.679, 9.038, 19.317], [6.59, 5.539, 22.869], [1.671, 0.291, 21.063], [4.059, 1.546, 17.537], [2.782, 9.038, 21.345], [10.194, 0.557, 18.142], [9.448, 3.789, 20.865], [8.638, 3.373, 12.425], [9.093, 7.442, 18.589], [2.737, 0.996, 13.532], [0.755, 3.957, 15.818], [4.148, 2.041, 22.833], [1.525, 0.15, 18.822], [0.195, 0.288, 22.45], [4.201, 0.292, 20.869], [9.396, 2.041, 22.824], [2.785, 2.041, 21.354], [8.032, 5.538, 21.341], [9.395, 5.544, 22.82], [6.591, 9.034, 22.87], [2.637, 1.762, 19.133], [1.339, 2.039, 22.877], [5.446, 0.285, 22.454], [4.198, 3.788, 20.87], [1.366, 2.02, 15.814], [8.543, 5.496, 19.102], [6.917, 3.786, 21.062], [1.207, 7.838, 16.175], [5.445, 7.286, 22.447], [7.741, 3.383, 15.012], [5.446, 3.787, 22.455], [8.034, 2.038, 21.347], [0.307, 8.113, 17.958], [0.329, 9.84, 15.543], [1.668, 3.789, 21.064], [4.537, 1.211, 15.499], [5.744, 7.774, 17.998], [9.445, 7.288, 20.858], [6.918, 0.287, 21.06], [4.553, 6.449, 15.226], [6.407, 5.185, 16.503], [4.339, 8.091, 14.155], [0.193, 3.789, 22.453], [6.452, 7.23, 16.316], [2.782, 5.54, 21.347], [1.337, 5.541, 22.871], [9.449, 0.292, 20.862], [7.986, 0.546, 16.425], [4.196, 7.286, 20.863], [6.59, 2.035, 22.874], [3.956, 7.557, 18.759], [8.093, 9.09, 19.174], [3.878, 3.419, 16.934], [3.688, 2.722, 14.327], [5.754, 0.785, 18.174], [1.389, 5.635, 16.691], [7.035, 5.719, 14.029], [2.656, 0.071, 17.197], [0.193, 7.288, 22.445], [2.649, 8.746, 14.84], [1.664, 7.289, 21.053], [4.148, 9.036, 22.82], [8.032, 9.037, 21.339], [10.015, 1.028, 16.204], [9.948, 3.335, 17.259], [6.916, 7.288, 21.052], [1.34, 9.035, 22.87], [7.656, 0.449, 18.402], [9.397, 9.039, 22.815], [4.146, 5.541, 22.825], [0.092, 7.225, 14.683], [5.266, 8.678, 11.193], [9.091, 3.755, 18.839], [5.844, 4.631, 11.769], [6.523, 0.356, 14.928], [3.288, 5.487, 11.519], [0.555, 5.102, 11.653], [8.098, 2.225, 19.188], [2.548, 4.282, 14.855], [3.534, 5.647, 18.72], [9.618, 1.784, 14.346], [2.271, 0.156, 15.287], [6.856, 2.746, 11.705], [9.961, 6.174, 13.154], [5.845, 8.88, 15.125], [8.314, 7.455, 16.775], [9.897, 8.969, 13.959], [9.934, 3.601, 11.05]]}, "structure_after_r2SCAN": {"cell_angstrom": [10.5, 10.5, 28.0], "elements": "O O Si O O O O Si Si O O Si O O O Si O O Si Si Si O O Si O O O Si O O Si Si O O O O O Si Si O O O Si Si O O Si O O Si O O O O O O O O O Si O Si Si O O O O Si Si O O Si Hf O O O Hf Hf O O O Hf O Hf O Hf Hf O O Hf Hf O O O O Hf O O O O Hf Hf O Hf Hf O O O O O O O O O Hf Hf Hf Hf O O O O O Hf O O Hf O O O O Hf O O O Hf Hf O O O Hf O O O Mg Ga O Mg O O O O O O Mg Mg Mg O O Mg Ga", "tags": "10001011101011000110110111110011001110110101000100010101111001010000100011221212111121222222212221121212211211221112122212211111111212221122122111111111111111111", "positions_angstrom": [[6.176, 1.731, 10.339], [0.514, 7.755, 7.921], [7.578, 5.099, 5.96], [5.448, 2.96, 7.314], [0.244, 9.699, 10.194], [6.96, 9.418, 5.743], [8.258, 9.512, 13.413], [6.694, 4.278, 14.975], [3.367, 0.125, 9.361], [1.35, 4.02, 5.375], [1.318, 9.595, 12.53], [0.034, 3.964, 6.36], [0.282, 2.07, 10.431], [4.013, 9.173, 12.329], [3.249, 5.728, 5.606], [6.077, 6.374, 8.214], [7.47, 6.648, 5.386], [8.573, 4.176, 9.852], [10.005, 0.674, 10.109], [3.808, 7.034, 6.37], [4.315, 4.141, 11.25], [5.648, 3.41, 14.145], [5.039, 7.69, 5.541], [9.101, 3.092, 13.908], [9.638, 6.459, 9.451], [4.814, 9.852, 9.592], [4.136, 2.862, 12.181], [6.67, 5.879, 12.431], [6.71, 7.757, 7.647], [0.316, 5.029, 7.551], [6.231, 0.324, 9.676], [2.799, 10.271, 12.302], [4.504, 6.445, 7.744], [2.979, 3.756, 7.447], [10.164, 4.339, 14.09], [2.748, 0.382, 10.806], [8.143, 6.017, 11.702], [4.164, 3.02, 8.271], [8.308, 5.738, 10.064], [8.882, 0.637, 11.277], [4.05, 3.232, 5.123], [1.855, 5.754, 9.349], [5.555, 2.891, 5.708], [0.608, 8.64, 11.394], [9.461, 0.794, 8.554], [3.743, 1.508, 8.679], [9.966, 0.881, 7.024], [6.909, 9.74, 10.836], [0.534, 10.145, 6.712], [2.902, 4.169, 5.855], [2.411, 9.718, 8.451], [6.735, 6.314, 9.703], [6.595, 4.036, 5.195], [3.311, 7.27, 16.837], [0.008, 2.388, 6.748], [6.74, 0.904, 13.001], [5.742, 7.193, 12.388], [1.746, 7.485, 11.108], [9.924, 7.905, 12.119], [0.559, 6.25, 8.562], [9.084, 4.483, 5.794], [7.753, -0.081, 12.203], [1.488, 8.949, 7.365], [4.382, 3.894, 9.637], [8.576, 0.774, 6.214], [6.12, 1.372, 5.532], [6.996, 5.216, 7.495], [7.029, 0.372, 6.468], [1.82, 5.856, 10.966], [2.605, 8.134, 6.48], [6.599, 0.377, 8.093], [6.583, 7.89, 6.022], [3.651, 5.17, 16.463], [2.996, 8.843, 19.146], [6.998, 5.34, 22.701], [2.079, 0.092, 20.895], [4.33, 1.34, 17.396], [3.19, 8.839, 21.177], [10.515, 0.416, 18.021], [9.856, 3.59, 20.696], [8.54, 3.224, 12.39], [9.371, 7.223, 18.425], [2.931, 0.853, 13.454], [0.973, 3.805, 15.55], [4.555, 1.842, 22.665], [1.822, -0.039, 18.719], [0.603, 0.088, 22.282], [4.609, 0.092, 20.701], [9.804, 1.841, 22.656], [3.193, 1.841, 21.186], [8.44, 5.339, 21.173], [9.802, 5.344, 22.652], [6.999, 8.835, 22.701], [2.965, 1.581, 18.983], [1.746, 1.84, 22.709], [5.854, 0.086, 22.286], [4.606, 3.589, 20.702], [1.687, 1.895, 15.592], [8.908, 5.276, 18.933], [7.325, 3.587, 20.894], [1.43, 7.649, 16.016], [5.853, 7.086, 22.279], [7.981, 3.317, 15.06], [5.854, 3.588, 22.287], [8.441, 1.838, 21.179], [0.56, 7.942, 17.801], [0.53, 9.717, 15.451], [2.076, 3.59, 20.896], [4.771, 0.942, 15.39], [5.993, 7.55, 17.861], [9.853, 7.088, 20.69], [7.326, 0.088, 20.892], [4.69, 6.262, 14.963], [6.329, 4.969, 16.377], [4.516, 7.98, 14.062], [0.601, 3.589, 22.284], [6.662, 7.013, 16.168], [3.19, 5.341, 21.179], [1.745, 5.342, 22.703], [9.857, 0.093, 20.694], [8.271, 0.358, 16.336], [4.604, 7.087, 20.695], [6.998, 1.836, 22.705], [4.205, 7.317, 18.601], [8.413, 8.881, 19.004], [4.088, 3.166, 16.57], [3.856, 2.502, 14.343], [6.042, 0.603, 18.018], [1.6, 5.449, 16.491], [7.138, 5.573, 13.976], [2.906, -0.094, 17.071], [0.601, 7.089, 22.276], [2.807, 8.604, 14.72], [2.072, 7.09, 20.884], [4.556, 8.837, 22.651], [8.44, 8.838, 21.171], [10.257, 0.922, 16.124], [10.257, 3.123, 17.07], [7.324, 7.089, 20.884], [1.747, 8.836, 22.701], [7.932, 0.249, 18.307], [9.805, 8.84, 22.647], [4.554, 5.342, 22.657], [0.249, 7.106, 14.551], [5.355, 8.556, 11.07], [9.455, 3.54, 18.685], [5.857, 4.648, 11.708], [6.737, 0.105, 14.908], [3.251, 5.349, 11.524], [0.529, 5.026, 11.546], [8.444, 2.028, 19.023], [2.771, 4.174, 14.637], [3.779, 5.404, 18.532], [9.844, 1.745, 14.273], [2.443, -0.009, 15.192], [6.385, 2.583, 12.109], [10.014, 6.106, 13.039], [6.04, 8.676, 15.078], [8.528, 7.146, 16.628], [10.036, 8.874, 13.914], [9.821, 3.496, 11.005]]}, "run_times": ["melt and quench of 2 cells with the learned potential PET-MAD, 64 runs (161 atoms): 2,047 to 5,762 s each on 4 vCPUs (AMD EPYC, Intel Xeon).", "r²SCAN relaxation, 128 runs (161 atoms): 95 to 1,109 s each on 16 vCPUs (AMD EPYC, Intel Xeon).", "HSE06 single point, 4 runs (161 atoms): 437 to 727 s each on 16 vCPUs (AMD EPYC, Intel Xeon)."]}